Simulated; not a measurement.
{"formula": "Na2YPaTe4", "space_group": "P2/m", "property": "orbital make-up of the electronic states", "method": {"name": "r²SCAN+rVV10, with Löwdin's projections of the states", "program": "our DFT code", "known_error": "In our tests on 61 crystals, our DFT code and VASP agreed within 0.05 eV on a centre and 1 point on a share nine times in ten, but another choice of orbitals often changes a share by 10 to 60% of itself, and typically moves a centre by 0.1 eV, or by 0.3 for an early metal's d and 0.7 for a metal's p."}, "notes": ["Our DFT code projects the states on free atoms' orbitals, made orthogonal by Löwdin's method, and our own script averages over energy, so counts and shares are approximate.", "A shell's centre is the mean energy of the middle 80% of its filled states, over all its element's atoms, and its marks are the means around their 10% and 90% points. Its count includes its share of the bonds, so a formally empty shell has one too.", "Energies are from the Fermi level, and states are counted down to −12 eV, or −17 for Y 4d, Pa 6d, Te 5s and Te 5p. A shell may have gaps between its marks, so its centre is a mean and needn't be a level. Weight in a distant band can pull a mark far out, and the centre too.", "In reality the 5f states of Pa are much changed by spin–orbit coupling and by correlation, which are left out, so their figures are only a rough guide.", "Densities of states are of both spins, and are converged to about 5%, except beside narrow peaks and in dips. Those at the Fermi level are averaged over about 0.1 eV, so beside a steep edge they take in its tail.", "The rest of the states lies in shells that aren't named, such as most elements' outer s, or in no orbital, as between the atoms. Most metals' empty p shells aren't projected on, so their neighbours' counts and shares take in part of that weight.", "The d shells of Y and Pa are wide enough to take in part of the neighbours' states, so their weight in the filled states and at the Fermi level can be too high.", "These states are calculated without spin–orbit coupling, which would split Te 5p.", "The remaining notes are on the crystal's structure and ground state.", "Few compounds of Pa have been made, so a missing competing phase is likelier than usual.", "A partly filled 5f shell has several states in r²SCAN, and a calculation can end in one that is up to 0.1 eV per atom above the lowest, with another gap and another ranking of the magnetic orders. In our tests, r²SCAN's volumes for metals with moments on uranium, plutonium or americium ran from 6% too small to 15% too large.", "The ground state's moments on protactinium are the spins alone, without the orbital moments that spin–orbit coupling brings. The real moments on protactinium, and their order, may be quite different, and in many such metals they vanish.", "DFT can miss strong correlation in the 5f bands of protactinium, so the real states at the Fermi level may be quite different.", "r²SCAN+rVV10 can give a metal moments that are too large, or that the real one lacks, and can choose the wrong order."], "structure": {"cell": {"a": 7.674, "b": 4.342, "c": 7.917, "beta": 108.14}, "sites": [["Na", "1a", 0, 0, 0], ["Na", "1e", 0.5, 0.5, 0], ["Y", "1f", 0, 0.5, 0.5], ["Pa", "1g", 0.5, 0, 0.5], ["Te", "2m", 0.2425, 0, 0.7384], ["Te", "2n", 0.2475, 0.5, 0.2572]], "relaxed_in": "r²SCAN+rVV10", "starting_structure": "a calculated one from the Alexandria database"}, "values": {"filled_shells": {"Y 4d": {"electrons_per_atom": 1.9, "centre_eV": null, "lower_mark_eV": null, "upper_mark_eV": -1.3}, "Pa 6d": {"electrons_per_atom": 2.5, "centre_eV": null, "lower_mark_eV": null, "upper_mark_eV": -1.0}, "Pa 5f": {"electrons_per_atom": 1.9, "centre_eV": -0.83, "lower_mark_eV": -3.1, "upper_mark_eV": -0.1}, "Te 5s": {"electrons_per_atom": 1.7, "centre_eV": -11.75, "lower_mark_eV": -12.1, "upper_mark_eV": -11.0}, "Te 5p": {"electrons_per_atom": 4.7, "centre_eV": -3.35, "lower_mark_eV": -4.6, "upper_mark_eV": -2.3}}, "states_at_the_fermi_level_per_eV_per_atom": 0.25, "mean_states_per_eV_per_atom_in_ranges_from_the_fermi_level": {"−1.5 to 0 eV": 0.17, "−0.3 to 0 eV": 0.49, "0 to 0.3 eV": 0.25, "0 to 1.5 eV": 1.04}, "shares_at_the_fermi_level_percent": {"Pa 5f": 52, "Y 4d": 19, "Pa 6d": 16, "Te 5p": 8, "the rest": 4}, "states_at_the_fermi_level_per_eV_per_atom_of_its_element": {"Y 4d": 0.38, "Pa 6d": 0.32, "Pa 5f": 1.05, "Te 5s": 0.002, "Te 5p": 0.041}}, "ground_state": {"method": "r²SCAN+rVV10", "program": "our DFT code", "energy_above_hull_meV_per_atom": 23, "magnetic_order": "antiferromagnetic"}, "notes_on_the_results": {"notes": ["Part of Y 4d lies far down, among the s bands, which pull its lower mark down to −9.6 eV, and can pull its centre too, which comes out at −3.75 eV, so neither is given as a value.", "Part of Pa 6d lies far down, among the s bands, which pull its lower mark down to −10.8 eV, and can pull its centre too, which comes out at −4.09 eV, so neither is given as a value.", "Within 1.5 eV of the Fermi level the density of states, per eV and atom and averaged over about 0.1 eV, is highest (2.25) at the upper end of that range. Unaveraged, it is under 0.002, as in a gap or a very light band, from about −1.73 to −0.43 eV.", "The remaining notes are on the crystal's structure and ground state.", "Spin–orbit coupling takes the ground state's density of states at the Fermi level from 0.25 to 0.32 per eV per atom."]}, "run_times": {"this_property": ["Our DFT code, r²SCAN+rVV10 single point with density of states (16 atoms, 120 k-points, 675-point k-mesh for the density of states, spin-polarised): 8.6 min on 16 vCPUs (Intel Xeon)."]}}